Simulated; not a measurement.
{"material": "amorphous Zn₅₀Ga₂₃Sn₁₅W₁₂ oxide", "family": "amorphous oxide semiconductors", "design": {"base": "Zn", "second": "Ga", "second_percent": 23, "third": "Sn", "third_percent": 15, "fourth": "W", "fourth_percent": 12}, "nominal_atomic_percent": {"Ga": 9.18, "O": 60.08, "Sn": 5.99, "W": 4.79, "Zn": 19.96}, "method": "One cell of this glass, which learned potentials quenched from the melt and DFT then relaxed. One cell's values scatter about the glass's. Springs kept the hot anions from pairing. So fast a quench leaves more disorder than a real glass has, and the composition may really crystallise or unmix. VASP then calculated the cells in r²SCAN+rVV10 at one k-point, without spin. A cell counts as relaxed if no force is over 0.15 eV/Å. A learned potential proposes how the ions follow a strain or a field, and directions in which it slides are pinned. That can leave one cell's modulus a fifth too high. The moduli are Voigt's averages, an upper bound. Neighbours are counted within 1.32 times the cation's usual distance to its three nearest anions, and their means are over the cations. The mean bond length averages each kind of bond's median. The formation energy is from the elements' crystals and molecules, whose runs had their own cutoff and k-meshes, with no correction. The electrons' responses are plain r²SCAN's. The spectrum is of independent electrons on a finer mesh, with the empty bands raised by HSE06's shift. Tauc's line is fitted where α is 30,000 to 200,000 per cm, and no gap is given where it ends well below the cells' lowest transitions. The index is at 633 nm, from ε∞ in a finite field, with that spectrum's dispersion.", "check_against_measurements": {"summary": "Against measurements on dense films and bulk glasses of oxides and oxynitrides, this method's mean error, and its root-mean-square error in a change, were: density 1% low and 5% (45 cases); Young's modulus 18% low and 21% (29 cases); index 1% high and 3% (34 cases); dielectric constant κ 3% low and 37% (76 cases); Tauc gap 13% low and 23% (31 cases, and 1 with no value). Over amorphous materials of all sorts, they were 1% high and 2% for 50 bond lengths, and 1% high and 13% for 53 coordination numbers. No formation energy or thermal conductivity was compared.", "properties": {"density": {"bar": "met", "least_change_taken_as_resolved": "12%"}, "Young's modulus": {"bar": "missed, with an error in a change of 21% (23% among films), against a bar of 11% and 64% for predicting no change", "least_change_taken_as_resolved": "26%"}, "refractive index": {"bar": "missed, with an error in a change of 4.1% among films, against a bar of 3.5% and 19% for predicting no change", "least_change_taken_as_resolved": "7%"}, "dielectric constant κ": {"bar": "missed, with an error in a change of 37% (45% among films), against a bar of 15% and 90% for predicting no change", "least_change_taken_as_resolved": "57%"}, "mean bond length": {"bar": "missed, with an error in a change of 2.7% among films, against a bar of 2% and 22% for predicting no change", "least_change_taken_as_resolved": "4%"}, "mean coordination number": {"bar": "missed, with an error in a change of 13% (15% among films), against a bar of 10% and 69% for predicting no change", "least_change_taken_as_resolved": "17%"}}}, "atoms_in_the_cell": {"Ga": 8, "O": 59, "Sn": 6, "W": 5, "Zn": 20}, "density_g_per_cm3": 6.025, "youngs_modulus_gpa": 86.842, "mean_coordination": 4.718, "mean_bond_length_angstrom": 1.965, "formation_energy_ev_per_atom": -1.831, "bulk_modulus_gpa": 76.854, "shear_modulus_gpa": 33.103, "failures": [], "structure_from_the_learned_potential": {"cubic_cell_side_angstrom": 10.862, "positions_angstrom": {"Ga": [[3.537, 7.714, 5.366], [2.079, 0.514, 1.985], [3.062, 8.143, 9.187], [5.923, 7.541, 7.846], [9.537, 4.995, 1.544], [2.224, 5.688, 3.756], [5.025, 3.348, 9.024], [0.713, 7.221, 6.589]], "O": [[10.584, 9.431, 9.021], [10.792, 3.004, 5.209], [4.332, 8.344, 3.807], [8.751, 3.424, 1.034], [1.179, 0.861, 8.09], [9.156, 8.461, 2.59], [3.799, 2.019, 8.998], [1.259, 0.502, 5.361], [5.579, 3.138, 4.984], [10.219, 5.28, 3.183], [1.87, 0.264, 0.11], [2.63, 2.977, 0.608], [8.271, 8.808, 10.751], [2.897, 2.724, 5.874], [0.18, 2.521, 10.44], [5.688, 4.449, 10.39], [1.947, 8.591, 5.737], [2.313, 3.969, 3.313], [10.085, 5.996, 6.718], [0.14, 8.032, 0.555], [6.409, 9.206, 8.517], [9.957, 0.199, 0.588], [6.551, 2.289, 8.605], [0.353, 5.05, 0.557], [9.682, 10.706, 3.989], [3.132, 7.819, 0.169], [4.209, 0.006, 6.148], [4.441, 4.524, 7.714], [5.495, 0.137, 10.757], [1.559, 3.928, 8.661], [6.92, 7.117, 3.349], [8.446, 6.396, 1.045], [5.53, 2.385, 1.808], [0.647, 1.671, 2.591], [5.881, 0.384, 3.856], [6.025, 7.617, 0.672], [4.773, 8.174, 6.574], [1.222, 5.866, 5.298], [10.288, 8.465, 5.89], [3.854, 5.912, 4.832], [6.907, 4.547, 2.819], [3.677, 10.346, 1.773], [9.67, 6.688, 9.269], [8.216, 4.431, 5.287], [2.013, 7.032, 2.62], [4.402, 5.395, 1.929], [1.246, 9.746, 2.808], [4.614, 6.969, 9.051], [7.272, 9.389, 5.392], [7.417, 6.788, 7.198], [8.165, 2.132, 3.578], [8.94, 3.788, 8.337], [8.291, 1.742, 6.361], [3.21, 1.53, 3.276], [1.892, 7.109, 8.085], [3.315, 9.841, 8.632], [9.183, 0.985, 8.976], [6.944, 9.697, 2.047], [2.774, 5.352, 10.378]], "Sn": [[1.635, 2.316, 4.303], [5.456, 0.358, 1.893], [0.456, 9.698, 4.671], [10.263, 4.92, 5.078], [4.63, 6.179, 0.107], [0.243, 0.502, 9.792]], "W": [[7.613, 7.841, 1.9], [1.434, 3.833, 10.498], [7.178, 3.485, 4.173], [9.826, 8.218, 10.098], [8.253, 2.185, 8.079]], "Zn": [[10.363, 9.794, 1.904], [7.776, 10.352, 3.842], [1.592, 6.674, 0.799], [8.38, 8.122, 6.138], [5.428, 9.576, 4.952], [3.855, 3.393, 2.157], [4.115, 4.251, 5.858], [9.951, 1.965, 1.431], [2.893, 5.462, 8.325], [6.801, 3.568, 0.92], [5.089, 6.518, 3.303], [3.63, 0.401, 10.097], [9.611, 1.502, 4.923], [8.674, 5.621, 7.963], [5.096, 10.196, 7.649], [2.365, 10.607, 6.928], [2.36, 2.351, 7.71], [4.452, 1.402, 4.849], [3.044, 8.627, 2.272], [6.308, 9.32, 10.411]]}}, "structure_relaxed_by_dft": {"cubic_cell_side_angstrom": 10.697, "positions_angstrom": {"Ga": [[3.768, 7.69, 5.345], [2.013, 0.709, 1.832], [2.988, 7.937, 9.212], [5.967, 8.018, 8.181], [9.271, 4.884, 1.401], [2.106, 5.671, 3.892], [4.814, 3.222, 8.852], [0.77, 7.192, 6.499]], "O": [[10.027, 9.095, 8.847], [10.511, 2.967, 5.126], [4.383, 8.348, 3.702], [8.639, 3.343, 0.687], [1.005, 0.65, 7.919], [9.14, 8.208, 2.475], [3.743, 1.705, 8.838], [1.296, 0.478, 5.243], [5.392, 3.15, 4.76], [9.98, 5.221, 3.031], [1.484, 10.688, 0.139], [2.584, 2.605, 0.694], [7.952, 8.593, 10.596], [2.814, 2.69, 5.826], [0.198, 2.33, 10.221], [5.607, 4.181, 10.21], [2.11, 8.468, 5.677], [2.162, 3.969, 3.331], [9.305, 6.158, 6.294], [0.038, 7.921, 0.372], [6.213, 9.776, 8.684], [9.441, 0.137, 0.494], [6.192, 2.147, 7.97], [0.462, 4.877, 0.627], [9.653, 10.43, 3.719], [2.953, 7.486, 0.35], [4.181, 0.054, 6.189], [4.31, 4.441, 7.601], [6.4, 1.059, 0.246], [1.452, 3.739, 8.507], [6.984, 7.007, 3.379], [8.489, 6.395, 0.667], [5.544, 2.521, 2.205], [0.53, 1.722, 2.539], [5.883, 0.387, 3.923], [5.899, 7.164, 0.968], [5.086, 7.994, 6.54], [1.001, 5.658, 5.429], [10.311, 8.499, 5.874], [3.771, 5.892, 4.82], [6.992, 4.595, 2.526], [3.816, 10.427, 1.256], [9.906, 6.157, 9.074], [7.917, 4.03, 4.976], [1.774, 7.124, 2.898], [4.182, 5.287, 2.001], [1.415, 9.692, 2.622], [4.649, 6.995, 9.085], [7.408, 9.27, 5.524], [7.691, 7.296, 8.177], [8.105, 2.001, 3.116], [8.639, 3.642, 7.815], [8.156, 1.399, 5.993], [3.138, 1.486, 3.208], [1.837, 6.974, 8.027], [3.189, 9.621, 8.606], [8.734, 0.903, 8.771], [6.876, 9.527, 2.066], [2.911, 4.914, 10.125]], "Sn": [[1.548, 2.303, 4.272], [5.549, 0.452, 1.959], [0.605, 9.504, 4.464], [9.814, 4.842, 4.918], [4.571, 5.913, 0.146], [10.659, 0.315, 9.552]], "W": [[7.507, 7.74, 1.826], [1.447, 3.631, 10.381], [6.888, 3.272, 3.659], [9.415, 7.694, 9.848], [7.951, 2.033, 7.614]], "Zn": [[10.315, 9.554, 1.672], [7.786, 9.972, 3.834], [1.307, 6.622, 1.121], [8.421, 7.933, 6.244], [5.562, 9.584, 5.313], [3.731, 3.382, 2.241], [4.088, 4.206, 5.738], [9.581, 1.853, 1.469], [2.687, 5.274, 8.101], [6.744, 3.011, 0.588], [5.102, 6.51, 3.171], [3.264, 0.231, 10.077], [9.468, 1.461, 4.512], [8.449, 5.523, 7.923], [4.91, 0.218, 7.956], [2.328, 10.24, 6.846], [2.116, 2.17, 7.544], [4.344, 1.398, 4.832], [3.099, 8.576, 2.18], [7.453, 10.406, 10.108]]}}, "run_times": ["melt and quench on the learned potential PET-MAD-S 1.6 (with VASP's single points, to correct its pressure), 6 runs (96 to 103 atoms): 2,179 to 4,689 s each on 16 vCPUs (AMD EPYC, Intel Xeon).", "r²SCAN+rVV10 relaxation in VASP, 6 runs (96 to 103 atoms): 1,105 to 9,563 s each on 16 vCPUs (AMD EPYC).", "r²SCAN response to a field in VASP, 4 runs (96 to 103 atoms): 1,849 to 4,607 s each on 16 vCPUs (AMD EPYC, Intel Xeon).", "r²SCAN+rVV10 force constants in VASP, 4 runs (96 to 103 atoms): 1,258 to 3,986 s each on 16 vCPUs (AMD EPYC, Intel Xeon).", "r²SCAN+rVV10 elastic constants in VASP, 6 runs (96 to 103 atoms): 2,280 to 3,994 s each on 16 vCPUs (AMD EPYC, Intel Xeon).", "HSE06 levels in VASP, 4 runs (96 to 103 atoms): 241 to 601 s each on 16 vCPUs (AMD EPYC, Intel Xeon).", "r²SCAN optical spectrum in VASP, 4 runs (96 to 103 atoms): 1,370 to 6,896 s each on 16 vCPUs (AMD EPYC, Intel Xeon)."]}